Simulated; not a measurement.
{"material": "amorphous Sb₄₀Ge₂₉Te₃₁", "family": "selector and phase-change alloys", "design": {"base": "Ge", "second": "Sb", "second_percent": 40, "third": "Te", "third_percent": 31, "fourth": null, "fourth_percent": 0}, "nominal_atomic_percent": {"Ge": 29.0, "Sb": 40.0, "Te": 31.0}, "method": "One cell of this glass, which learned potentials quenched from the melt and DFT then relaxed. One cell's values scatter about the glass's. The melts were cooled under a load, which was chosen to bring six trial glasses near their measured densities. So fast a quench leaves more disorder than a real glass has, and the composition may really crystallise or unmix. VASP then calculated the cells in r²SCAN+rVV10 at one k-point, without spin. A cell counts as relaxed if no force is over 0.15 eV/Å. A learned potential proposes how the ions follow a strain or a field, and directions in which it slides are pinned. That can leave one cell's modulus a fifth too high. The moduli are Voigt's averages, an upper bound. Neighbours are counted within 0.4 Å of the sum of their covalent radii but not across four-membered rings, and their means are over the atoms. The mean bond length averages each kind of bond's median. The formation energy is from the elements' crystals and molecules, whose runs had their own cutoff and k-meshes, with no correction. The electrons' responses are plain r²SCAN's. The spectrum is of independent electrons on a finer mesh, with the empty bands raised by HSE06's shift. Tauc's line is fitted where α is 100,000 to 400,000 per cm. The index is at 1550 nm, from that spectrum alone. The index leaves out the defects' absorption, below the Tauc gap or under 0.25 eV in r²SCAN. A nearly gapless cell's index can be a fifth from the others'.", "check_against_measurements": {"summary": "Against measurements on chalcogenide films and glasses, this method's mean error, and its root-mean-square error in a change, were: density 3% low and 4% (32 cases, and 1 with no value); Young's modulus 14% low and 20% (32 cases); index 7% high and 11% (18 cases); dielectric constant κ 4% high and 24% (8 cases, and 2 with no value); Tauc gap 22% low and 29% (27 cases). Over amorphous materials of all sorts, they were 1% high and 2% for 50 bond lengths, and 1% high and 13% for 53 coordination numbers. Between like materials the Tauc gap did no better than predicting no change. There were too few cases to judge dielectric constant κ. No formation energy or thermal conductivity was compared.", "properties": {"density": {"bar": "met", "least_change_taken_as_resolved": "10%"}, "Young's modulus": {"bar": "missed, with an error in a change of 20%, against a bar of 13% and 44% for predicting no change", "least_change_taken_as_resolved": "22%"}, "refractive index": {"bar": "missed, with an error in a change of 11%, against a bar of 3.5% and 22% for predicting no change", "least_change_taken_as_resolved": "13%"}, "mean bond length": {"bar": "missed, with an error in a change of 2.7% among films, against a bar of 2% and 22% for predicting no change", "least_change_taken_as_resolved": "4%"}, "mean coordination number": {"bar": "missed, with an error in a change of 13% (15% among films), against a bar of 10% and 69% for predicting no change", "least_change_taken_as_resolved": "17%"}}, "failed": {"Tauc gap, between like materials": "an error in a change of 29%, against a bar of 9% and 24% for predicting no change"}}, "atoms_in_the_cell": {"Ge": 29, "Sb": 40, "Te": 31}, "density_g_per_cm3": 5.812, "youngs_modulus_gpa": 33.545, "mean_coordination": 3.22, "mean_bond_length_angstrom": 2.776, "formation_energy_ev_per_atom": 0.097, "bulk_modulus_gpa": 24.807, "shear_modulus_gpa": 13.159, "failures": [], "structure_from_the_learned_potential": {"cubic_cell_side_angstrom": 14.533, "positions_angstrom": {"Ge": [[11.022, 9.582, 3.79], [3.764, 1.326, 11.583], [4.3, 3.052, 13.2], [2.83, 2.854, 0.547], [12.323, 14.475, 10.154], [11.767, 10.857, 5.839], [0.185, 8.837, 11.542], [3.751, 8.791, 12.412], [4.692, 5.03, 3.012], [7.454, 5.2, 7.775], [1.63, 1.195, 3.801], [3.263, 6.897, 14.153], [12.371, 5.722, 5.447], [8.226, 0.742, 11.594], [11.436, 7.542, 2.477], [13.847, 4.768, 7.194], [4.097, 3.932, 5.149], [5.688, 1.331, 3.117], [7.998, 11.926, 1.587], [1.296, 1.422, 11.613], [1.864, 6.362, 8.112], [12.684, 2.335, 9.884], [2.757, 5.1, 1.48], [3.421, 1.047, 2.073], [10.271, 0.332, 2.992], [2.905, 12.114, 3.374], [6.238, 9.977, 9.934], [12.339, 11.201, 2.462], [5.278, 7.419, 3.314]], "Sb": [[8.195, 10.875, 6.985], [11.451, 3.343, 7.806], [11.905, 3.409, 12.165], [0.472, 2.501, 13.952], [4.927, 13.51, 12.085], [1.22, 10.058, 3.309], [10.671, 7.445, 6.615], [0.974, 13.291, 8.648], [2.139, 10.033, 8.919], [4.695, 2.174, 9.242], [10.568, 9.4, 10.693], [9.159, 1.429, 8.324], [2.031, 1.356, 7.939], [5.306, 1.606, 5.771], [11.808, 8.101, 14.403], [1.499, 3.289, 5.534], [0.61, 4.806, 3.061], [9.31, 5.919, 2.48], [6.568, 14.311, 9.691], [9.003, 3.18, 10.778], [0.326, 4.93, 12.383], [12.936, 3.334, 1.901], [13.566, 0.69, 3.15], [5.933, 12.637, 6.36], [7.332, 8.08, 1.667], [11.67, 6.704, 11.118], [10.375, 13.706, 11.844], [12.768, 13.508, 7.704], [11.795, 0.939, 13.663], [13.751, 7.206, 3.756], [5.216, 8.17, 5.931], [10.73, 5.387, 14.497], [6.851, 3.598, 2.332], [14.399, 10.673, 0.787], [0.036, 13.613, 11.352], [8.979, 6.424, 12.361], [6.778, 3.637, 13.96], [3.279, 13.187, 0.917], [10.131, 5.765, 8.908], [0.642, 3.148, 9.667]], "Te": [[2.46, 13.805, 5.353], [3.544, 8.836, 1.854], [8.214, 6.695, 5.455], [3.247, 5.085, 11.927], [8.479, 10.158, 3.644], [6.379, 4.248, 10.423], [7.903, 2.775, 6.165], [13.004, 1.469, 5.882], [6.014, 10.122, 12.6], [3.751, 7.894, 9.827], [2.034, 10.766, 12.147], [4.783, 5.499, 7.13], [6.131, 6.434, 14.025], [12.528, 10.581, 8.349], [12.782, 10.684, 11.981], [0.411, 7.401, 14.013], [0.499, 13.504, 0.563], [13.838, 7.136, 8.458], [9.775, 1.947, 0.859], [8.344, 11.768, 9.731], [6.876, 0.165, 13.807], [11.068, 3.885, 4.047], [5.122, 10.971, 4.199], [4.3, 11.922, 8.702], [9.247, 9.111, 13.393], [13.669, 12.185, 4.532], [7.566, 13.974, 3.425], [9.984, 12.836, 5.988], [7.794, 7.722, 9.438], [10.64, 12.785, 1.2], [2.304, 8.471, 6.329]]}}, "structure_relaxed_by_dft": {"cubic_cell_side_angstrom": 14.618, "positions_angstrom": {"Ge": [[10.987, 9.567, 4.026], [3.999, 1.362, 11.593], [4.49, 3.065, 13.265], [2.941, 2.771, 0.472], [12.568, 0.155, 10.337], [11.623, 11.122, 5.944], [0.224, 8.908, 11.688], [3.819, 8.781, 12.553], [4.687, 5.005, 2.992], [7.498, 5.26, 7.654], [1.652, 1.19, 3.752], [3.183, 6.73, 14.123], [12.636, 6.15, 5.367], [8.348, 0.769, 11.556], [11.218, 7.705, 2.353], [14.011, 5.136, 7.188], [4.051, 3.855, 5.107], [5.698, 1.295, 3.023], [8.02, 12.103, 1.602], [1.539, 1.45, 11.64], [1.709, 5.936, 8.292], [12.852, 2.584, 10.034], [2.77, 5.015, 1.439], [3.413, 0.932, 2.002], [10.353, 0.158, 2.923], [2.903, 12.103, 3.385], [6.251, 10.01, 10.083], [12.311, 11.188, 2.592], [5.146, 7.42, 3.341]], "Sb": [[8.095, 10.869, 7.132], [11.825, 3.546, 7.752], [11.891, 3.679, 12.415], [0.577, 2.317, 14.042], [5.009, 13.598, 12.098], [1.189, 10.055, 3.541], [10.69, 7.624, 6.551], [0.879, 13.376, 8.468], [2.155, 9.822, 8.989], [4.924, 2.247, 9.24], [10.708, 9.602, 10.639], [9.14, 1.248, 8.153], [2.186, 1.296, 7.972], [5.384, 1.595, 5.694], [11.851, 8.416, 14.485], [1.441, 3.154, 5.647], [0.698, 4.954, 3.181], [9.106, 6.045, 2.505], [6.716, 14.43, 9.549], [9.182, 3.102, 10.428], [0.091, 4.682, 12.462], [13.127, 3.481, 2.018], [13.601, 0.826, 3.188], [5.78, 12.656, 6.627], [7.212, 8.213, 1.699], [11.679, 6.823, 11.046], [10.592, 13.928, 11.934], [12.655, 13.709, 7.868], [11.89, 1.067, 13.823], [13.748, 7.402, 3.287], [5.014, 8.168, 5.969], [10.796, 5.634, 0.02], [6.889, 3.598, 2.327], [14.429, 10.55, 1.008], [0.287, 13.741, 11.278], [8.998, 6.615, 12.527], [6.982, 3.661, 14.039], [3.251, 13.112, 0.888], [10.168, 5.855, 8.843], [0.846, 3.201, 9.718]], "Te": [[2.473, 13.852, 5.276], [3.312, 8.775, 1.917], [8.248, 6.85, 5.348], [3.342, 5.032, 11.999], [8.473, 10.258, 3.653], [6.686, 4.328, 10.36], [7.959, 2.825, 6.061], [13.252, 1.47, 6.008], [6.043, 10.16, 12.765], [3.822, 7.788, 10.034], [2.073, 10.728, 12.478], [4.819, 5.454, 7.063], [6.229, 6.438, 14.102], [12.572, 10.687, 8.389], [12.909, 10.755, 12.141], [0.382, 7.115, 14.027], [0.425, 13.343, 0.727], [14.089, 7.264, 8.975], [9.798, 1.914, 0.949], [8.345, 11.81, 9.829], [7.023, 14.573, 13.785], [11.308, 4.178, 4.153], [5.063, 10.98, 4.398], [4.248, 11.888, 8.938], [9.316, 9.296, 13.483], [13.563, 12.349, 4.623], [7.6, 14.088, 3.516], [9.739, 12.99, 6.143], [7.954, 7.896, 9.319], [10.702, 12.714, 1.095], [2.118, 8.27, 6.522]]}}, "run_times": ["melt and quench on a learned NEP in LAMMPS, and an anneal on PET-MAD-S 1.6, 6 runs (100 atoms): 920 to 1,494 s each on 4 vCPUs (AMD EPYC).", "r²SCAN+rVV10 relaxation in VASP, 6 runs (100 atoms): 483 to 2,558 s each on 16 vCPUs (AMD EPYC).", "a step, with no result, 4 runs: 66 to 107 s each on 16 vCPUs (AMD EPYC, Intel Xeon).", "r²SCAN+rVV10 elastic constants in VASP, 6 runs (100 atoms): 1,117 to 1,472 s each on 16 vCPUs (AMD EPYC).", "HSE06 levels in VASP, 4 runs (100 atoms): 174 to 282 s each on 16 vCPUs (AMD EPYC).", "r²SCAN optical spectrum in VASP, 4 runs (100 atoms): 480 to 591 s each on 16 vCPUs (AMD EPYC, Intel Xeon)."]}